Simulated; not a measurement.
{"formula": "AgRuO3", "space_group": "R-3", "property": "surface energy and band edges", "of": {"face": "(0 1 -1 2)", "termination": "O, with Ru at 0.65 Å beneath it as cut"}, "method": {"name": "r²SCAN on a slab, with HSE06 for the band edges that are marked so", "program": "dft", "known_error": "Magnets with a gap are untested, and on ten faces of other crystals ionisation energies were on average 0.8 eV too low in r²SCAN and 0.4 eV off in HSE06, and up to 1.7 and 1.1 too low."}, "notes": ["The slab was started in the crystal's magnetic order, and no other was tried at the face.", "The band edges are the crystal's own, and leave out the face's states in the gap.", "The moments are sizes, for each element's outermost atoms, however deep those lie. Each is within a sphere whose radius is about 0.4 of its atom's shortest bond, so a change in that bond at the face changes the value by that alone.", "The cut parts a slightly buckled plane of atoms, and a face that ends in the whole plane can have very different values.", "The cut breaks 12.4 Ag–O (2.30 to 2.61 Å) and 12.4 Ru–O (1.97 Å) bonds per nm², for the two new faces together.", "The slab's atoms weren't shaken in DFT, so any distortion that orders the orbitals at the face may have been missed. In our tests with a U on six faces whose ions have a choice of orbitals, shaking lowered two surface energies, by 12 and 23%.", "The slab is bare and stoichiometric. A learned potential (PET-OMat) chose its cut and starting positions, from which r²SCAN relaxed it, with its middle held. A reconstruction may have been missed.", "The remaining notes are on the crystal's structure and ground state.", "r²SCAN can choose the wrong magnetic order, or give one to a crystal that really has none."], "caution": "Some of these results are doubtful; see the notes after them.", "values": {"surface_energy_J_per_m2": 1.0, "ionisation_energy_eV": 6.09, "electron_affinity_eV": 5.52, "ionisation_energy_hse06_eV": 6.56, "electron_affinity_hse06_eV": 4.95, "gap_at_face_eV": 0.31, "filled_surface_states_above_valence_top_eV": 0.26, "tensile_surface_stress_averaged_over_directions_N_per_m": 0.0, "outer_atoms_move_out_from_slab_middle_A": {"O": 0.58}, "moment_within_spheres_of_topmost_atoms_μB": {"Ru": 0.14}, "their_moment_within_spheres_in_the_crystal_μB": {"Ru": 1.34}}, "structure": {"cell": {"a": 5.244, "c": 15.988}, "sites": [["Ag", "6c", 0, 0, 0.1382], ["Ru", "6c", 0, 0, 0.3377], ["O", "18f", 0.0065, 0.3843, 0.9334]], "relaxed_in": "r²SCAN", "starting_structure": "a calculated one from the Open Quantum Materials Database", "slab": {"atoms": 50, "thickness_A": 19.7, "surface_cell": {"a": 5.24, "b": 6.13, "gamma": 90.0}}}, "ground_state": {"method": "r²SCAN", "program": "dft", "energy_above_hull_meV_per_atom": 0, "magnetic_order": "antiferromagnetic"}, "notes_on_the_results": {"notes": ["Relaxing moves O atoms by up to 2.1 Å, so the values are of a face that has rearranged, and may no longer end as it was cut.", "Another cut of this face gives 0.79 J/m².", "The remaining notes are on the crystal's structure and ground state.", "Without a U, the gap in r²SCAN of a compound with moments on an open d shell can be several times too narrow.", "The ground state leaves out spin–orbit coupling, which is strong on Ru, and can change or remove the moments, and with them the order and any gap."]}, "run_times": {"this_property": ["The learned potential PET-OMat, first guess at the structure, which DFT may not use (10 atoms): 7 s on 4 vCPUs (AMD EPYC).", "The learned potential PET-OMat, screening and relaxations of candidate slabs, 3 runs (at most 96 atoms): from 84 s (1 face) to 5.5 min (13 faces) on 16 vCPUs (Intel Xeon), summing to 9.0 min.", "r²SCAN relaxation in a fixed cell, 10 runs (spin-polarised, cell with vacuum): from 16 s (20 atoms, 25 k-points, 6 steps) to 2.9 min (60 atoms, 15 k-points, 9 steps) on 16 vCPUs (AMD EPYC), summing to 17 min.", "r²SCAN single point, 14 runs (spin-polarised, cell with vacuum): from 12 s (20 atoms, 36 k-points) to 2.7 min (60 atoms, 24 k-points) on 16 vCPUs (AMD EPYC), summing to 15 min.", "r²SCAN single point, 4 runs (spin-polarised): from 19 s (20 atoms, 16 k-points, cell with vacuum) to 69 s (10 atoms, 288 k-points) on 4 vCPUs (AMD EPYC), summing to 3.3 min.", "r²SCAN single point with band energies, 5 runs (spin-polarised, cell with vacuum): from 22 s (30 atoms, 36 k-points, bands at 14 k-points) to 3.9 min (60 atoms, 24 k-points, bands at 29 k-points) on 16 vCPUs (AMD EPYC), summing to 13 min.", "r²SCAN single point with band energies, 2 runs (10 atoms, bands at 1 k-point, spin-polarised): 12 s (4×4×4 k-mesh) and 17 s (196 k-points) on 4 vCPUs (AMD EPYC).", "HSE06 single point with band energies (10 atoms, 4×4×4 k-mesh, bands at 4 k-points, spin-polarised): 45 s on 16 vCPUs (AMD EPYC).", "HSE06 single point, 5 runs (spin-polarised, cell with vacuum): from 71 s (20 atoms, 16 k-points) to 4.7 min (40 atoms, 8 k-points) on 16 vCPUs (AMD EPYC), summing to 16 min.", "Together these used 19 vCPU-hours.", "These runs were for 5 cuts of its faces together."]}}